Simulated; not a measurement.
{"formula": "Ca2CrO4", "space_group": "Pna2_1", "property": "effective masses", "method": {"name": "r²SCAN+U without spin–orbit coupling or phonons, as the bare bands' conductivity masses, averaged over each edge's carriers at 300 K", "program": "The DFT code and BoltzTraP2 26.3.1"}, "notes": ["A carrier's mass is the harmonic mean over directions.", "The distance to the next band is the least at one k-point, among the states within 0.1 eV of the edge.", "A density-of-states mass is that of one band with both spins which would hold as many carriers.", "The moments are held in their order, which a real crystal may have lost at 300 K. Another order, even of nearly the same energy, can halve or double a heavy mass.", "Values are capped at 50 mₑ. A heavier mass is only rough, and the interpolation's noise can make it far too light.", "These masses can depend strongly on the U, and with the same U two codes differed by a quarter in one of our tests. Real carriers in such a crystal may hop as small polarons, which are left out.", "Coordinates of k are in the reciprocal axes of the conventional cell.", "The remaining notes are on the crystal's structure and ground state.", "In our tests on oxides, the gap in r²SCAN with a U missed measured ones by 0.5 eV on average, and was about as often too wide as too narrow.", "r²SCAN+U can choose the wrong magnetic order, or give one to a crystal that really has none."], "caution": "Some of these results are doubtful; see the notes after them.", "values": {"electron_mass_mₑ": 15, "electron_masses_by_direction_mₑ": {"along c": 6.8, "along b": 23, "along a": "over 50"}, "electron_density_of_states_mass_mₑ": 9.9, "effective_density_of_conduction_states_at_300_K_per_cm3": 7.8e+20, "conduction_bottom_at": "zone-boundary point k = (0, 0.5, 0.5)", "distance_to_the_next_conduction_band_of_its_spin_eV": 0.0, "distance_to_the_conduction_bottom_of_the_other_spin_eV": 0.21, "hole_mass_mₑ": 14, "hole_masses_by_direction_mₑ": {"along b": 6.2, "along c": 26, "along a": "over 50"}, "hole_density_of_states_mass_mₑ": 8.9, "effective_density_of_valence_states_at_300_K_per_cm3": 6.6e+20, "valence_top_at": "zone-boundary point k = (0, 0.5, 0.5)", "distance_to_the_next_valence_band_of_its_spin_eV": 0.0, "distance_to_the_valence_top_of_the_other_spin_eV": 0.26}, "structure": {"cell": {"a": 13.413, "b": 5.565, "c": 9.572}, "sites": [["Ca", "4a", 0.0481, 0.2228, 0], ["Ca", "4a", 0.1201, 0.1827, 0.3551], ["Ca", "4a", 0.1288, 0.7267, 0.7774], ["Ca", "4a", 0.2031, 0.6769, 0.1274], ["Cr", "4a", 0.0294, 0.2772, 0.6449], ["Cr", "4a", 0.2264, 0.6758, 0.4899], ["O", "4a", 0.0169, 0.0613, 0.7749], ["O", "4a", 0.0272, 0.457, 0.2128], ["O", "4a", 0.0474, 0.7832, 1.0001], ["O", "4a", 0.1217, 0.8568, 0.5307], ["O", "4a", 0.1474, 0.3736, 0.5796], ["O", "4a", 0.1911, 0.115, 0.1317], ["O", "4a", 0.1988, 0.4394, 0.9256], ["O", "4a", 0.2409, 0.4922, 0.3386]], "relaxed_in": "r²SCAN+U (U = 1 eV on Cr)", "starting_structure": "a calculated one from the Materials Project"}, "ground_state": {"method": "r²SCAN+U", "program": "dft", "energy_above_hull_meV_per_atom": 28, "magnetic_order": "ferrimagnetic", "kind_of_order_is_decided_in_this_method": false}, "notes_on_the_results": {"notes": ["Electrons, whose edge lies at the zone-boundary point k = (0, 0.5, 0.5): 6.84 mₑ along c, 23.4 along b and 190 along a, with a harmonic mean of 15.5. Their density-of-states mass, that of one band with both spins which would hold as many carriers as all their valleys do, is 9.88 mₑ. Two bands of one spin meet at the edge, to within 5 meV. The other spin's edge lies about 0.21 eV higher.", "Holes, whose edge lies at the zone-boundary point k = (0, 0.5, 0.5): 6.17 mₑ along b, 26.5 along c and 53 along a, with a harmonic mean of 13.7. Their density-of-states mass, that of one band with both spins which would hold as many carriers as all their valleys do, is 8.87 mₑ. Two bands of one spin meet at the edge, to within 5 meV. The other spin's edge lies about 0.26 eV lower.", "The gap of these bands, 1.82 eV, is well under HSE06's, 3.47, but HSE06 can overstate the gaps of such compounds, so either may be the nearer.", "A check of the slopes at some points suggests that the interpolation makes the electrons about 13% too heavy.", "The remaining notes are on the crystal's structure and ground state.", "The magnetic order is undecided, since the lowest states are too close to rank with confidence."], "on_the_method": {"known_error": "We have no test on magnets or on bands as narrow as its electrons' and holes', whose masses depend strongly on the functional and the U, and whose real carriers often hop as small polarons."}}, "run_times": {"this_property": ["r²SCAN+U single point with band energies, 8 runs (56 atoms, 60 k-points, spin-polarised): from 79 s (bands at 26 k-points) to 14 min (bands at 160 k-points) on 16 vCPUs, summing to 55 min.", "BoltzTraP2, band interpolation and Boltzmann transport (56 atoms, 27 bands, 168 irreducible k-points): 6 s on 4 vCPUs (AMD EPYC).", "Together these used 15 vCPU-hours."]}}